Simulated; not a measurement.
{"step": "Si3H8* → SiH3SiHSiH3* + H*", "covered_by": "CO*, 9 in the cell, or 7.8 a nm²", "face": "NiSi₂(111)", "about": "Part of a network of reactions for the thermal atomic layer deposition of NiSi2 on itself. The slab was cut from the crystal at rev-vdW-DF2's lattice (a = 5.437 Å), and is 10.9 Å thick, with its lowest 50% of atoms held and Si outermost. In rev-vdW-DF2 it had the lowest surface energy of 18 endings of 9 low-index faces that aren't polar, each in its smallest cell, at chemical potentials midway between those of the film's equilibria with its two neighbouring solids. In rev-vdW-DF2's tests of this slab with Cl, CO and an adatom, a finer k-mesh than the energies' moved an energy of adsorption by up to 0.02 eV (2.5%), a wider cell (where the site was the same) by 0.009 eV (1.1%), and more held layers by 0.01 eV (1.2%), where the percentages are of those energies' mean size.", "method": "Plane-wave PAW DFT in our DFT code. rev-vdW-DF2 made the structures and vibrations, from starts that learned potentials proposed, and r²SCAN+rVV10, optB88-vdW and RPBE are single points on those structures. optB88-vdW is close kin to rev-vdW-DF2, so their agreement shows little. RPBE has no dispersion, so it binds large fragments too weakly, to the slab and to each other. A star marks what is adsorbed. Energies are electronic, with no zero-point energy unless they say so. PET-MAD ran with D3 dispersion. The slab is Ni36Si72, with its lowest 54 atoms held, in a cell of 1.15 nm² by 30 Å, with a dipole correction. Its k-mesh is 2×2 shifted for structures and 3×3 shifted for energies, which are extrapolated from a Gaussian smearing of 0.2 eV. Each energy had a search for lower electronic states. rev-vdW-DF2's also tested for a magnet, and the other methods have spin only where it found one. In a bond or a structure the slab's atoms are marked (s) and the layer's (l), and z is from the slab's highest atom under the layer alone. Atoms count as bonded within 1.22 times the sum of their covalent radii plus 0.1 Å, and hollows of different stacking aren't told apart. Wavenumbers are with the slab held still, so by the reduced mass the stretch of a bond to one of its atoms is too low, by up to about half where that atom is much the lighter. The layer is held still too, so the stretch of a heavy atom's bond to one of its light atoms can be several times too low. The layer's copies are spectators, and whatever the equation names is added to them. Every structure has that same count, which stay whole on the slab but are arranged anew, and its energy is taken against the layer alone, as its own search arranged it, which needn't be the lowest way. What is added can squeeze the spectators into the rest of a small cell, which can cost more than on a wide face at this coverage. Only a metal atom that is added, bare or in a complex, may bond to spectators, and not if one of its ligands is their like. Any other bond to one counts as another species, and so as another step. Whether such a layer would form, or last at a process's temperature, isn't tested here. Each reactant and product is at its lowest found, in a cell of its own with the whole layer. But Si3H8* was sought by landing the free molecule, so a lower form may lie behind a barrier. A path may pass through such a form, and the values still count from the given one.", "the_layer_alone_in_rev-vdW-DF2": {"copies_by_their_bonds": {"C to 1 Si": 5, "C to 1 Ni and 1 Si": 4}}, "search": "The learned potential PET-MAD began 18 scans and 40 guesses with the bonds half made, tried tops in 64 further arrangements of the spectators, and refined the lowest. DFT tried 3 of its lowest paths, and a lower one may exist. Moves between sites, of the spectators too, are taken to be faster than the step.", "known_errors": ["Against 15 barriers of small molecules on Ru, Rh, Ir and NiAl, derived from measurements (three are those of functionals that match molecular beams, one of them RPBE), the mean absolute error was 0.41 eV (46% of the mean size) in rev-vdW-DF2, 0.50 (55%) in r²SCAN+rVV10, 0.35 (39%) in optB88-vdW and 0.16 (18%) in RPBE. On average rev-vdW-DF2 put the 7 from the gas 0.56 eV (77%) too low, the 5 splittings on the surface 0.29 eV (31%) too low and the 3 recombinations 0.28 eV (22%) too high. In rev-vdW-DF2, 29 differences between them of over 0.2 eV (0.87 on average) were 58% off, and 86% had the right sign. So rev-vdW-DF2 missed our pass mark (0.2 eV and 25%, with differences under 50% off and 85% right in sign). RPBE met it. Trends between faces are barely tested. No measured case had a halogen, a precursor or a large ligand, or was on Mo or a silicide.", "That check is of clean faces. Among spectators only two values were checked, water's binding among O on Ru and CO's barrier to burning among O on Rh (with 0.44 of a layer, against the measured 0.5), and the mean absolute error was 0.18 eV (20% of the mean size) in rev-vdW-DF2, 0.33 (37%) in r²SCAN+rVV10, 0.18 (21%) in optB88-vdW and 0.27 (30%) in RPBE. These are too few for a pass.", "A lower arrangement may exist. A fragment that is no step's reactant has seldom had such a start.", "Of 161 random states and tops on covered faces, a search twice as long from another seed found one lower by over 0.1 eV for 29 (18%), by 1.12 eV at most, and only a higher one for 25. It found one for 1 of the 2 that had none.", "In 14 random cases with no spin in the narrower cells, VASP's r²SCAN+rVV10 gave the saddles' heights over their two ends within 0.008 eV of this program's on average (1.0% of their mean size), and 0.04 eV at worst."], "outcome": "The top is a saddle that was converged on DFT's forces, with a negative curvature along its mode. DFT relaxations from its two sides gave the structures before and after it. Those could stop at 0.05 eV/Å, so either may be a shelf and no true minimum.", "top_above_the_reactants_eV": {"covered": {"rev-vdW-DF2": 0.59, "r²SCAN+rVV10": 0.89}, "clean": {"rev-vdW-DF2": 0.5, "r²SCAN+rVV10": 0.52, "optB88-vdW": 0.55, "RPBE": 0.6}}, "top_above_the_free_molecule_eV": {"covered": {"r²SCAN+rVV10": 0.32, "optB88-vdW": -0.21, "RPBE": 1.68, "signs": "differ"}, "clean": {"rev-vdW-DF2": -0.03, "r²SCAN+rVV10": 0.01, "optB88-vdW": -0.09, "RPBE": 0.9}}, "top_above_the_products_eV": {"covered": {"r²SCAN+rVV10": 1.73, "optB88-vdW": 1.3, "RPBE": 1.3}, "clean": {"rev-vdW-DF2": 1.26, "r²SCAN+rVV10": 1.51, "optB88-vdW": 1.29, "RPBE": 1.34}}, "reaction_energy_eV": {"covered": {"r²SCAN+rVV10": -0.84, "signs": "too near zero to tell"}, "clean": {"rev-vdW-DF2": -0.76, "r²SCAN+rVV10": -0.99, "RPBE": -0.73}}, "rise_of_the_top_from_the_clean_face_eV": {"r²SCAN+rVV10": 0.31, "optB88-vdW": -0.12, "RPBE": 0.78, "signs": "differ"}, "rates": {"about": "By transition-state theory, at kT/h over the highest in free energy of the top and the two sides, with no tunnelling, diffusion or count of equivalent paths. Where two fragments meet, a constant is per site, and is to be multiplied by both coverages. The adsorbate's atoms vibrate harmonically on a rigid slab, with imaginary modes and those under 50 cm⁻¹ raised to that, which understates the entropy of what is loosely bound. They leave out the layer's own vibrations and the entropy of its arrangements.", "°C": [200, 300, 400], "forward": {"rev-vdW-DF2_zero_point_change_to_the_top_eV": -0.08, "rev-vdW-DF2_prefactor_over_the_top_at_300_°C_per_s": "4.5e+11", "log10_rate_constant_per_s": {"rev-vdW-DF2": [6.1, 7.1, 7.8], "r²SCAN+rVV10": [3.0, 4.5, 5.6], "optB88-vdW": [6.5, 7.4, 8.1], "RPBE": [-1.2, 1.0, 2.6], "range": [7.7, 6.4, 5.5], "range_without_RPBE": [3.5, 2.9, 2.5]}}, "backward": {"rev-vdW-DF2_zero_point_change_to_the_top_eV": -0.09, "rev-vdW-DF2_prefactor_over_the_top_at_300_°C_per_s": "1.0e+13", "log10_rate_constant_per_s": {"rev-vdW-DF2": [0.3, 2.5, 4.1], "r²SCAN+rVV10": [-4.5, -1.4, 0.8], "optB88-vdW": [0.1, 2.4, 4.0], "RPBE": [0.1, 2.4, 4.0], "range": [4.8, 3.9, 3.3], "range_without_RPBE": [4.8, 3.9, 3.3]}}, "from_the_gas": {"about": "Of an ideal gas that is trapped at every collision, and then either leaves or takes this step, on 15 sites a nm². It assumes a free way to where the path begins, which may be a ready hole in the layer, so the real chance may be orders of magnitude lower.", "collisions_per_site_and_s_at_10_Pa": [8400.0, 7600.0, 7000.0], "log10_chance_per_collision_if_the_way_in_is_free": {"rev-vdW-DF2": [-5.2, -5.1, -5.0], "r²SCAN+rVV10": [-8.4, -7.8, -7.3], "optB88-vdW": [-2.8, -3.1, -3.3], "RPBE": [-22.9, -19.7, -17.4], "range": [20.1, 16.6, 14.1], "range_without_RPBE": [5.6, 4.7, 4.0]}}}, "in_rev-vdW-DF2": {"apart": {"Si3H8*": "it lies clear of the slab", "H*": "H to 1 Si", "SiH3SiHSiH3*": "Si to 1 Si"}, "along_the_path": {"before": {"eV_against_the_top_on_the_structures_mesh": -0.7, "parting_Si5–H6_Å": 1.5, "bonded": "it lies clear of the slab"}, "top": {"eV_against_the_top_on_the_structures_mesh": 0.0, "parting_Si5–H6_Å": 1.69, "bonded": "H to 1 Si"}, "after": {"eV_against_the_top_on_the_structures_mesh": -0.77, "parting_Si5–H6_Å": 2.65, "bonded": "Si to 1 Si; H to 1 Si"}}, "at_the_top": {"bonds_to_the_slab_Å": {"H6–Si(s)": [1.72]}, "own_bonds_Å": {"Si1–H2": 1.49, "Si1–H3": 1.49, "Si1–H4": 1.5, "Si1–Si5": 2.36, "Si5–H6": 1.69, "Si5–H7": 1.52, "Si5–Si8": 2.36, "Si8–H9": 1.5, "Si8–H10": 1.5, "Si8–H11": 1.5}, "bader_charge_e": -0.13, "bader_charges_e": {"Si1": 2.03, "Si5": 0.87, "Si8": 1.94}, "work_function_eV": {"the_layer_alone": 5.31, "with_it": 5.12}, "wavenumbers_cm-1": "147i 39 62 81 98 124 146 163 236 353 402 419 438 488 517 558 572 647 799 807 835 866 897 903 914 1271 1971 2095 2127 2133 2143 2163 2179", "to_the_nearest_spectators_Å": ["H9–C(l) 2.39", "H6–C(l) 3.00", "H7–C(l) 3.05"], "structure_Å": "Si1 0.00 0.00 4.24; H2 -1.48 0.06 4.07; H3 0.55 1.34 4.58; H4 0.35 -0.95 5.34; Si5 1.00 -0.86 2.28; H6 -0.21 -0.27 1.24; H7 0.51 -2.28 2.09; Si8 3.28 -1.15 2.83; H9 4.18 -0.92 1.65; H10 3.54 -2.51 3.39; H11 3.62 -0.12 3.86; Si(s) -1.35 0.11 0.01; C(l) 5.65 0.96 1.47; C(l) -2.84 1.10 0.82; C(l) -2.29 -3.43 1.69"}}, "notes": ["In RPBE the reactant lies above the free molecule at this structure, so barriers and rates from that state mean little there."], "doubts": ["Some of these results are doubtful; see the notes after them."], "notes_on_the_results": {"doubts": ["Si3H8*, with the layer, moves an atom of the slab by about 0.87 Å, so it doesn't simply lie on the face as that was cut.", "In rev-vdW-DF2 1 of 4 starts of Si3H8* didn't stay as they were. The lowest of those bonded to a spectator, or changed or pushed off one, 0.02 eV below the given state, which may be short-lived.", "SiH3SiHSiH3*, with the layer, moves an atom of the slab by about 0.81 Å, so it doesn't simply lie on the face as that was cut.", "In rev-vdW-DF2 1 of 4 starts of SiH3SiHSiH3* didn't stay as they were. The lowest of those bonded to a spectator, or changed or pushed off one, 0.39 eV below the given state, which may be short-lived.", "The layer itself may not last. In rev-vdW-DF2 a structure of it in which two copies came within bonding distance lay 0.56 eV lower, and was set aside."]}, "run_times": ["a search for a fragment's layers with the learned potential PET-MAD (144 atoms): 4,482 s on 16 vCPUs (AMD EPYC).", "anneals by molecular dynamics, and relaxations with a learned potential, and not DFT (126 atoms): 130 s on one shared H100.", "relaxations with a learned potential, and not DFT (126 atoms): 2 s on one shared H100.", "rev-vdW-DF2 relaxation of a slab in our DFT code, 5 runs (126 atoms): 281 to 413 s each on 16 vCPUs (AMD EPYC).", "rev-vdW-DF2 single point on a slab in our DFT code, with a search for lower electronic states, 4 runs (126 to 137 atoms): 54 to 514 s each on 16 vCPUs (AMD EPYC, Intel Xeon).", "a search for a fragment's poses with the learned potential PET-MAD (119 atoms): 942 s on 16 vCPUs (AMD EPYC).", "a search for a step's saddles with the learned potential PET-MAD, 2 runs (119 to 137 atoms): 1,739 to 2,903 s each on 16 vCPUs (AMD EPYC).", "a search for a fragment's poses among spectators with the learned potential PET-MAD (137 atoms): 1,031 s on 16 vCPUs (AMD EPYC).", "rev-vdW-DF2 search for a saddle and its ends in our DFT code, with the learned potential PET-MAD choosing the steps (137 atoms): 1,761 s on 16 vCPUs (AMD EPYC).", "r²SCAN+rVV10 single point on a slab in our DFT code, with a search for lower electronic states, 2 runs (126 to 137 atoms): 183 to 222 s each on 16 vCPUs (AMD EPYC).", "optB88-vdW single point on a slab in our DFT code, with a search for lower electronic states, 2 runs (126 to 137 atoms): 75 to 225 s each on 16 vCPUs (Intel Xeon).", "RPBE single point on a slab in our DFT code, with a search for lower electronic states, 2 runs (126 to 137 atoms): 76 to 95 s each on 16 vCPUs (AMD EPYC, Intel Xeon).", "rev-vdW-DF2 force constants of an adsorbate by finite differences in our DFT code, 2 runs (137 atoms): 873 to 1,822 s each on 16 vCPUs (Intel Xeon)."]}